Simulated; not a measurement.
{"formula": "Ba2TeSe5", "space_group": "Cm", "property": "dielectric response", "method": {"name": "r²SCAN perturbation theory for the field, and r²SCAN+rVV10 finite displacements for the vibrations, at 0 K", "program": "dft", "known_error": "In our tests against measurements, in r²SCAN, electronic permittivities of main-group and closed-shell compounds were typically 4% too high (65 crystals), and static ones under 20 were 4% off (85, mostly measured at room temperature)."}, "notes": ["In our tests on crystals that have gaps under 1.5 eV and no Pb or Bi, the electronic permittivity was up to 40% off.", "The indices and the reflectance, at normal incidence, hold well below the gap and above the vibrations, and the polarisability is by Clausius and Mossotti's relation. A single permittivity is a mean over directions, and the single index and the reflectance follow from the mean electronic permittivity. The principal indices are listed lowest first, and the birefringence is their spread.", "Tensors have x along a and y in the plane of a and b, and a Born tensor is that of the atom at its site's listed position, with a row for each direction of the field. An element's sites are numbered in the structure's order.", "The listed frequencies are harmonic, at Γ and transverse, with each degenerate set given once. Stability away from Γ wasn't calculated.", "The static permittivity is for a cell that keeps its shape, so it leaves out any part from a piezoelectric strain.", "The values leave out spin–orbit coupling.", "The remaining notes are on the crystal's structure and ground state.", "Without spin–orbit coupling, a narrow gap in r²SCAN+rVV10 of a compound of Sb, Te, Hg or Tl can be too wide as well as too narrow."], "caution": "Some of these results are doubtful; see the notes after them.", "structure": {"cell": {"a": 11.495, "b": 7.514, "c": 7.654, "beta": 131.79}, "sites": [["Ba", "2a", 0, 0, 0], ["Ba", "2a", 0.5001, 0, 0.4848], ["Te", "2a", 0.1786, 0, 0.7179], ["Se", "2a", 0.6748, 0, 0.2388], ["Se", "4b", 0.2477, 0.257, 0.9993], ["Se", "4b", 0.2557, 0.2514, 0.5007]], "relaxed_in": "r²SCAN+rVV10", "starting_structure": "a calculated one from the Alexandria database"}, "values": {"static_permittivity": 19.1, "electronic_permittivity": 13.0, "ionic_permittivity": 6.1, "refractive_index": 3.6, "principal_refractive_indices": [2.193, 4.032, 4.221], "birefringence": 2.028, "reflectance_below_the_gap": 0.319, "electronic_polarisability_Å3_per_formula_unit": 47.0, "static_permittivity_tensor": [[16.0, 0, -6.0], [0, 24.6, 0], [-6.0, 0, 16.6]], "electronic_permittivity_tensor": [[10.2, 0, -5.7], [0, 17.8, 0], [-5.7, 0, 10.8]], "born_charges_e": [{"site": "Ba1", "mean": 2.92, "tensor": [[3.07, 0, 0.02], [0, 2.84, 0], [-0.01, 0, 2.86]]}, {"site": "Ba2", "mean": 2.8, "tensor": [[2.92, 0, 0.11], [0, 2.71, 0], [0.1, 0, 2.77]]}, {"site": "Te", "mean": 1.04, "tensor": [[0.38, 0, -0.87], [0, 1.76, 0], [-0.69, 0, 0.98]]}, {"site": "Se1", "mean": -0.52, "tensor": [[-0.23, 0, 0.08], [0, -1.12, 0], [-0.23, 0, -0.22]]}, {"site": "Se2", "mean": -1.88, "tensor": [[-1.61, -0.2, 0.32], [-0.15, -2.18, -0.09], [0.22, 0.18, -1.85]]}, {"site": "Se3", "mean": -1.24, "tensor": [[-1.46, 0.78, 0.01], [1.01, -0.9, -1.07], [0.2, -0.88, -1.35]]}], "infrared_active_frequencies_cm-1": [37, 41, 59, 63, 67, 75, 78, 84, 85, 89, 93, 103, 107, 124, 124, 134, 139, 188, 198, 215, 225], "permittivity_that_each_adds": [0.18, 0.04, 0.91, 0.87, 0.04, 0.0, 1.34, 0.02, 0.02, 0.11, 0.28, 0.0, 0.09, 0.74, 0.88, 0.3, 0.06, 0.06, 0.05, 0.09, 0.02], "other_optical_frequencies_cm-1": [], "highest_polar_longitudinal_frequency_cm-1": 226}, "ground_state": {"method": "r²SCAN+rVV10", "program": "dft", "energy_above_hull_meV_per_atom": 30, "magnetic_order": "none"}, "notes_on_the_results": {"notes": ["The least direct gap is only 0.69 eV in r²SCAN+rVV10, whose gaps are usually too narrow, so the electronic permittivity and the figures that grow with it may be too large. In our tests r²SCAN's ε∞ was 7% above measurement in GaAs, but 29% in Cu₂O, whose band edge has d states.", "Of the 6.10 that the ions add to the mean permittivity, 1.34 comes from the vibration at 78 cm⁻¹ (kinetic energy 52% Ba and 38% Se), 0.91 from that at 59 cm⁻¹ (47% Ba, 33% Se and 20% Te) and 0.88 from that at 124 cm⁻¹ (84% Se and 12% Ba). The lowest vibration that adds 0.1 or more is at 37 cm⁻¹ (74% Ba and 26% Se), and adds 0.18. The polar vibrations' mean frequency, weighted by what each adds and taken over inverse squares, is 76 cm⁻¹.", "The lowest optical vibration's kinetic energy is 74% Ba and 26% Se, and the highest one's 92% Se."]}, "run_times": {"this_property": ["r²SCAN+rVV10 finite-difference Γ-point phonons with their ground state (8 atoms, 180 k-points): 3.5 min on 16 vCPUs (AMD EPYC).", "r²SCAN DFPT permittivity and Born charges with their ground state (8 atoms, 180 k-points, 441-point k-mesh for the density and further k-points of its own for the field's response): 3.3 min on 16 vCPUs (AMD EPYC).", "Together these used 1.8 vCPU-hours."]}}